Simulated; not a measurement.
{"formula": "MoZn6", "space_group": "Fm-3m", "property": "electric field gradients and quadrupole couplings", "method": {"name": "r²SCAN", "program": "dft", "known_error": "In our tests on 74 crystals, none a known magnet or with a U, 83 quadrupole couplings lay typically 10% from the measured ones, but small ones can be far off, and in four salts with nearly degenerate d orbitals Fe's Mössbauer splittings were mostly 1.6 to 3 times too large."}, "notes": ["The gradients are for atoms at rest. Vzz is the tensor's principal value of largest size. A coupling is the size of eQVzz/h, for the isotope's tabulated quadrupole moment Q (Stone, IAEA, INDC(NDS)-0833, 2021).", "The gradients are those of the magnetic state, whose order, uneven filling of the orbitals or slight distortion can give a site a gradient or an asymmetry that the structure's symmetry forbids. Where it makes a site's atoms differ, the largest is given. An NQR line leaves out the hyperfine field of that order, which would split it."], "caution": "The crystal's structure or ground state is in some doubt; see the notes after the results.", "structure": {"cell": {"a": 7.62}, "sites": [["Mo", "4a", 0, 0, 0], ["Zn", "24d", 0, 0.25, 0.25]], "relaxed_in": "r²SCAN", "starting_structure": "a calculated one from the Materials Project"}, "values": {"sites": {"Mo": {"Vzz_1e21_V_per_m2": 0.0}, "Zn": {"Vzz_1e21_V_per_m2": -12.7, "asymmetry": 0.18, "Vzz_axis": "along ⟨110⟩ (towards a neighbouring Mo)", "isotope": "67Zn", "quadrupole_coupling_size_MHz": 37.5, "highest_NQR_line_MHz": 11.2}}}, "ground_state": {"method": "r²SCAN", "program": "dft", "energy_above_hull_meV_per_atom": 4, "magnetic_order": "ferromagnetic"}, "notes_on_the_results": {"notes": ["The remaining notes are on the crystal's structure and ground state.", "DFT often gives a metal weak moments that the real one lacks, so this one's may not be real."]}, "run_times": {"this_property": ["r²SCAN single point with electric field gradients (7 atoms, 15×15×15 k-mesh, spin-polarised): 10 s on 16 vCPUs (AMD EPYC).", "r²SCAN single point with electric field gradients (7 atoms, 12×12×12 k-mesh, spin-polarised): 35 s on 4 vCPUs (AMD EPYC).", "Together these used 5.0 vCPU-minutes."]}}